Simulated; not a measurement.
{"series": "Responses to fields and strains: Fluorite oxides with 4 La on cation sites and 4 Ta on cation sites, in a cell of 32 formula units, stress-free", "what_changes": "the host", "about": "These values are gathered from the members' own records, and the series may have further members that aren't given here. A pair of members is compared in the methods that have both. The methods disagree on it if two put it in opposite orders, each by more than any stated margin, and it's otherwise too close to tell if one is within that margin. Signs are counted likewise. A percentage is null where the mean size is within the margin. Agreement between methods doesn't show that they're right.", "quantities": [{"quantity": "the polar phase's mean static permittivity", "methods_and_checks": ["DFT, for one domain at 0 K, from structures that the learned potential PET-MAD proposed. Each functional has its own relaxations. Against measurements, the static permittivity of stress-free cells in r²SCAN+rVV10 had errors of −31 to +145% (8 values) in HfO2 and its alloys and −11 to +27% (6 values) in ZrO2 and its alloys."], "members": [{"member": "Hf0.5Zr0.5O2", "note": "In r²SCAN+rVV10 and PBEsol the polar cell lies 36 to 37% of the way from the pure phase to the tetragonal phase, so its piezoelectric constants can be far from an undistorted one's.", "r²SCAN+rVV10": 38.3, "PBEsol": 42.1, "LDA": 30.5}, {"member": "HfO2", "note": "In r²SCAN+rVV10 and PBEsol the polar cell lies 32 to 33% of the way from the pure phase to the tetragonal phase, so its piezoelectric constants can be far from an undistorted one's.", "r²SCAN+rVV10": 31.5, "PBEsol": 32.4, "LDA": 25.4}, {"member": "ZrO2", "note": "In r²SCAN+rVV10, r²SCAN and PBEsol the polar cell lies 37 to 45% of the way from the pure phase to the tetragonal phase, so its piezoelectric constants can be far from an undistorted one's.", "r²SCAN+rVV10": 37.9, "r²SCAN": 38.1, "PBEsol": 39.4, "LDA": 32.5}], "agreement": {"margin": 0.3, "all methods": {"on_each_member's_sign": {"agree": 3, "disagree": 0}, "on_each_pair's_order": {"agree": 2, "disagree": 1}}, "PBEsol against r²SCAN+rVV10": {"on_each_member's_sign": {"agree": 3, "disagree": 0}, "on_each_pair's_order": {"agree": 3, "disagree": 0}, "mean_difference": 2.07, "mean_absolute_difference_as_percent_of_the_mean_size": 5.8, "mean_absolute_difference_in_changes_between_members_as_percent_of_their_mean_size": 42.6}, "LDA against r²SCAN+rVV10": {"on_each_member's_sign": {"agree": 3, "disagree": 0}, "on_each_pair's_order": {"agree": 2, "disagree": 1}, "mean_difference": -6.43, "mean_absolute_difference_as_percent_of_the_mean_size": 17.9, "mean_absolute_difference_in_changes_between_members_as_percent_of_their_mean_size": 35.3}}}, {"quantity": "the polar phase's e33, in C/m²", "methods_and_checks": ["DFT, for one domain at 0 K, from structures that the learned potential PET-MAD proposed. Each functional has its own relaxations. Signs are for an axis along the polarisation, as counted from the fluorite structure. This quantity wasn't checked against measurements in HfO2 or ZrO2."], "members": [{"member": "Hf0.5Zr0.5O2", "note": "In r²SCAN+rVV10 and PBEsol the polar cell lies 36 to 37% of the way from the pure phase to the tetragonal phase, so its piezoelectric constants can be far from an undistorted one's.", "r²SCAN+rVV10": -2.81, "PBEsol": -3.13, "LDA": -2.12}, {"member": "HfO2", "note": "In r²SCAN+rVV10 and PBEsol the polar cell lies 32 to 33% of the way from the pure phase to the tetragonal phase, so its piezoelectric constants can be far from an undistorted one's.", "r²SCAN+rVV10": -2.71, "PBEsol": -2.41, "LDA": -2.29}, {"member": "ZrO2", "note": "In r²SCAN+rVV10, r²SCAN and PBEsol the polar cell lies 37 to 45% of the way from the pure phase to the tetragonal phase, so its piezoelectric constants can be far from an undistorted one's.", "r²SCAN+rVV10": -2.43, "r²SCAN": -0.93, "PBEsol": -2.68, "LDA": -1.6}], "agreement": {"margin": 0.015, "all methods": {"on_each_member's_sign": {"agree": 3, "disagree": 0}, "on_each_pair's_order": {"agree": 1, "disagree": 2}}, "PBEsol against r²SCAN+rVV10": {"on_each_member's_sign": {"agree": 3, "disagree": 0}, "on_each_pair's_order": {"agree": 2, "disagree": 1}, "mean_difference": -0.09, "mean_absolute_difference_as_percent_of_the_mean_size": 10.9, "mean_absolute_difference_in_changes_between_members_as_percent_of_their_mean_size": 163.2}, "LDA against r²SCAN+rVV10": {"on_each_member's_sign": {"agree": 3, "disagree": 0}, "on_each_pair's_order": {"agree": 2, "disagree": 1}, "mean_difference": 0.647, "mean_absolute_difference_as_percent_of_the_mean_size": 24.4, "mean_absolute_difference_in_changes_between_members_as_percent_of_their_mean_size": 107.9}}}, {"quantity": "the polar phase's d33 with its plane clamped, in pm/V", "methods_and_checks": ["DFT, for one domain at 0 K, from structures that the learned potential PET-MAD proposed. Each functional has its own relaxations. Signs are for an axis along the polarisation, as counted from the fluorite structure. This quantity wasn't checked against measurements in HfO2 or ZrO2."], "members": [{"member": "Hf0.5Zr0.5O2", "note": "In r²SCAN+rVV10 and PBEsol the polar cell lies 36 to 37% of the way from the pure phase to the tetragonal phase, so its piezoelectric constants can be far from an undistorted one's. The polar phase's softest strain has a modulus of 24 GPa in r²SCAN+rVV10, 25 GPa in PBEsol and 46 GPa in LDA, so the constants d that involve it are uncertain.", "r²SCAN+rVV10": -11.05, "PBEsol": -11.63, "LDA": -6.48}, {"member": "HfO2", "note": "In r²SCAN+rVV10 and PBEsol the polar cell lies 32 to 33% of the way from the pure phase to the tetragonal phase, so its piezoelectric constants can be far from an undistorted one's. The polar phase's softest strain has a modulus of 32 GPa in r²SCAN+rVV10, 30 GPa in PBEsol and 77 GPa in LDA, so the constants d that involve it are uncertain.", "r²SCAN+rVV10": -10.67, "PBEsol": -9.81, "LDA": -7.1}, {"member": "ZrO2", "note": "In r²SCAN+rVV10, r²SCAN and PBEsol the polar cell lies 37 to 45% of the way from the pure phase to the tetragonal phase, so its piezoelectric constants can be far from an undistorted one's. The polar phase's softest strain has a modulus of 9 GPa in r²SCAN+rVV10, 10 GPa in r²SCAN, 12 GPa in PBEsol and 53 GPa in LDA, so the constants d that involve it are uncertain.", "r²SCAN+rVV10": -24.62, "r²SCAN": -9.56, "PBEsol": -23.98, "LDA": -4.49}], "agreement": {"margin": 0.05, "all methods": {"on_each_member's_sign": {"agree": 3, "disagree": 0}, "on_each_pair's_order": {"agree": 0, "disagree": 3}}, "PBEsol against r²SCAN+rVV10": {"on_each_member's_sign": {"agree": 3, "disagree": 0}, "on_each_pair's_order": {"agree": 3, "disagree": 0}, "mean_difference": 0.307, "mean_absolute_difference_as_percent_of_the_mean_size": 4.5, "mean_absolute_difference_in_changes_between_members_as_percent_of_their_mean_size": 10.3}, "LDA against r²SCAN+rVV10": {"on_each_member's_sign": {"agree": 3, "disagree": 0}, "on_each_pair's_order": {"agree": 0, "disagree": 3}, "mean_difference": 9.42, "mean_absolute_difference_as_percent_of_the_mean_size": 61.0, "mean_absolute_difference_in_changes_between_members_as_percent_of_their_mean_size": 118.7}}}, {"quantity": "the tetragonal phase's mean static permittivity", "methods_and_checks": ["DFT, for one domain at 0 K, from structures that the learned potential PET-MAD proposed. Each functional has its own relaxations. Against measurements, the static permittivity of stress-free cells in r²SCAN+rVV10 had errors of −31 to +145% (8 values) in HfO2 and its alloys and −11 to +27% (6 values) in ZrO2 and its alloys."], "members": [{"member": "Hf0.5Zr0.5O2", "note": "In every method the tetragonal cell has distorted with the cell's own period, and only 33 to 58% of the Hf and Zr that could have eight bonds keep them. That can halve its permittivity. The tetragonal phase's atoms moved further after its cell was relaxed, which leaves a stress of 0.7 GPa in r²SCAN+rVV10 and 0.7 GPa in LDA.", "r²SCAN+rVV10": 32.7, "r²SCAN": 30.1, "PBEsol": 34.6, "LDA": 37.0, "HSE06": 28.6}, {"member": "HfO2", "note": "In every method the tetragonal cell has distorted with the cell's own period, and only 33 to 42% of the Hf and Zr that could have eight bonds keep them. That can halve its permittivity.", "r²SCAN+rVV10": 34.6, "r²SCAN": 40.9, "PBEsol": 35.6, "LDA": 33.3, "HSE06": 35.4}, {"member": "ZrO2", "note": "In every method the tetragonal cell has distorted with the cell's own period, and only 38 to 79% of the Hf and Zr that could have eight bonds keep them. That can halve its permittivity.", "r²SCAN+rVV10": 39.7, "r²SCAN": 44.9, "PBEsol": 42.9, "LDA": 35.0, "HSE06": 32.1}], "agreement": {"margin": 0.3, "all methods": {"on_each_member's_sign": {"agree": 3, "disagree": 0}, "on_each_pair's_order": {"agree": 0, "disagree": 3}}, "r²SCAN against r²SCAN+rVV10": {"on_each_member's_sign": {"agree": 3, "disagree": 0}, "on_each_pair's_order": {"agree": 3, "disagree": 0}, "mean_difference": 2.97, "mean_absolute_difference_as_percent_of_the_mean_size": 13.2, "mean_absolute_difference_in_changes_between_members_as_percent_of_their_mean_size": 127.1}, "PBEsol against r²SCAN+rVV10": {"on_each_member's_sign": {"agree": 3, "disagree": 0}, "on_each_pair's_order": {"agree": 3, "disagree": 0}, "mean_difference": 2.03, "mean_absolute_difference_as_percent_of_the_mean_size": 5.7, "mean_absolute_difference_in_changes_between_members_as_percent_of_their_mean_size": 31.4}, "LDA against r²SCAN+rVV10": {"on_each_member's_sign": {"agree": 3, "disagree": 0}, "on_each_pair's_order": {"agree": 1, "disagree": 2}, "mean_difference": -0.567, "mean_absolute_difference_as_percent_of_the_mean_size": 9.6, "mean_absolute_difference_in_changes_between_members_as_percent_of_their_mean_size": 128.6}, "HSE06 against r²SCAN+rVV10": {"on_each_member's_sign": {"agree": 3, "disagree": 0}, "on_each_pair's_order": {"agree": 2, "disagree": 1}, "mean_difference": -3.63, "mean_absolute_difference_as_percent_of_the_mean_size": 11.7, "mean_absolute_difference_in_changes_between_members_as_percent_of_their_mean_size": 120.0}}}, {"quantity": "the monoclinic phase's mean static permittivity", "methods_and_checks": ["DFT, for one domain at 0 K, from structures that the learned potential PET-MAD proposed. Each functional has its own relaxations. Against measurements, the static permittivity of stress-free cells in r²SCAN+rVV10 had errors of −31 to +145% (8 values) in HfO2 and its alloys and −11 to +27% (6 values) in ZrO2 and its alloys."], "members": [{"member": "Hf0.5Zr0.5O2", "r²SCAN+rVV10": 21.4, "r²SCAN": 22.1, "PBEsol": 22.2, "LDA": 20.9, "HSE06": 23.2}, {"member": "HfO2", "r²SCAN+rVV10": 20.2, "r²SCAN": 21.0, "PBEsol": 21.1, "LDA": 20.0, "HSE06": 20.6}, {"member": "ZrO2", "r²SCAN+rVV10": 22.6, "r²SCAN": 23.2, "PBEsol": 23.3, "LDA": 21.8, "HSE06": 23.8}], "agreement": {"margin": 0.2, "all methods": {"on_each_member's_sign": {"agree": 3, "disagree": 0}, "on_each_pair's_order": {"agree": 3, "disagree": 0}}, "r²SCAN against r²SCAN+rVV10": {"on_each_member's_sign": {"agree": 3, "disagree": 0}, "on_each_pair's_order": {"agree": 3, "disagree": 0}, "mean_difference": 0.7, "mean_absolute_difference_as_percent_of_the_mean_size": 3.3, "mean_absolute_difference_in_changes_between_members_as_percent_of_their_mean_size": 8.3}, "PBEsol against r²SCAN+rVV10": {"on_each_member's_sign": {"agree": 3, "disagree": 0}, "on_each_pair's_order": {"agree": 3, "disagree": 0}, "mean_difference": 0.8, "mean_absolute_difference_as_percent_of_the_mean_size": 3.7, "mean_absolute_difference_in_changes_between_members_as_percent_of_their_mean_size": 8.3}, "LDA against r²SCAN+rVV10": {"on_each_member's_sign": {"agree": 3, "disagree": 0}, "on_each_pair's_order": {"agree": 3, "disagree": 0}, "mean_difference": -0.5, "mean_absolute_difference_as_percent_of_the_mean_size": 2.3, "mean_absolute_difference_in_changes_between_members_as_percent_of_their_mean_size": 25.0}, "HSE06 against r²SCAN+rVV10": {"on_each_member's_sign": {"agree": 3, "disagree": 0}, "on_each_pair's_order": {"agree": 3, "disagree": 0}, "mean_difference": 1.13, "mean_absolute_difference_as_percent_of_the_mean_size": 5.3, "mean_absolute_difference_in_changes_between_members_as_percent_of_their_mean_size": 58.3}}}]}